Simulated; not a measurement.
{"formula": "TaFe4Ru", "space_group": "F-43m", "property": "Bader charges", "method": {"name": "r²SCAN, with Bader's analysis of the density", "program": "our DFT code", "known_error": "In our tests on over 100 crystals, our DFT code's and VASP's mean charges of an element differed by 0.01 e in the median, and by about 0.3 e at most, in perchlorates, where our DFT code's match a calculation with all the electrons."}, "notes": ["A Bader charge is not an oxidation state: in a salt it's usually smaller, and in an alloy it also counts how the atoms share the space.", "Our own script averages the atoms' charges, and gives any maximum of the density on a bond between two like atoms of a non-metal or metalloid to those atoms.", "Electrons between the atoms, as in an electride, count as an atom's unless the density has a maximum there.", "The values leave out spin–orbit coupling.", "The remaining notes are on the crystal's structure and ground state.", "r²SCAN puts the magnetic metals Cr, Fe and Co too low in energy beside many of their compounds, so one that has been made can seem unstable, most of all where that element is among its competing phases.", "The magnetic orders were compared without spin–orbit coupling, which is strong on Ru, and can change which is lowest.", "r²SCAN can give a metal moments that are too large, or that the real one lacks, and can choose the wrong order."], "values": {"mean_charges_e": {"Ta": 1.19, "Fe": -0.14, "Ru": -0.63}, "mean_basin_volumes_Å3": {"Ta": 14.2, "Fe": 11.6, "Ru": 17.5}}, "structure": {"cell": {"a": 6.791}, "sites": [["Ta", "4a", 0, 0, 0], ["Fe", "16e", 0.6248, 0.6248, 0.6248], ["Ru", "4c", 0.25, 0.25, 0.25]], "relaxed_in": "r²SCAN", "starting_structure": "a calculated one from the Alexandria database"}, "ground_state": {"method": "r²SCAN", "program": "our DFT code", "energy_above_hull_meV_per_atom": 80, "magnetic_order": "ferromagnetic"}, "run_times": {"this_property": ["Our DFT code, r²SCAN single point with Bader charges (6 atoms, 10×10×10 k-mesh, spin-polarised): 85 s on 4 vCPUs (AMD EPYC)."]}}